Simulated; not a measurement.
{"formula": "Al5As3Se3", "space_group": "Pmm2", "property": "effective masses", "method": {"name": "r²SCAN without spin–orbit coupling or phonons, as the bare bands' conductivity masses, averaged over each edge's carriers at 300 K", "program": "The DFT code and BoltzTraP2 26.3.1", "known_error": "In our tests against HSE06 with spin–orbit coupling, r²SCAN's mean masses were 8% off for the electrons of 12 semiconductors and 13% off for the holes of nine, which were mostly too light."}, "notes": ["A carrier's mass is the harmonic mean over directions.", "The distance to the next band is the least at one k-point, among the states within 0.1 eV of the edge.", "Values are capped at 50 mₑ. A heavier mass is only rough, and the interpolation's noise can make it far too light.", "The remaining notes are on the crystal's structure and ground state.", "The gap in r²SCAN is typically 20 to 30% too narrow, by our tests."], "values": {"electron_mass_mₑ": 0.39, "electron_masses_by_direction_mₑ": {"along a": 0.28, "along b": 0.47, "along c": 0.49}, "electron_density_of_states_mass_mₑ": 0.58, "effective_density_of_conduction_states_at_300_K_per_cm3": 1.1e+19, "conduction_bottom_at": "Γ", "distance_to_the_next_conduction_band_eV": 0.02, "hole_mass_mₑ": 1.1, "hole_masses_by_direction_mₑ": {"along a": 0.41, "along c": 4.8, "along b": "over 50"}, "hole_density_of_states_mass_mₑ": 2.6, "effective_density_of_valence_states_at_300_K_per_cm3": 1e+20, "valence_top_at": "Γ", "distance_to_the_next_valence_band_eV": 0.51}, "structure": {"cell": {"a": 3.951, "b": 11.841, "c": 5.663}, "sites": [["Al", "1a", 0, 0, 0], ["Al", "2g", 0, 0.3418, 0.01], ["Al", "2h", 0.5, 0.1692, 0.5038], ["As", "1c", 0.5, 0, 0.255], ["As", "2g", 0, 0.1722, 0.7573], ["Se", "1b", 0, 0.5, 0.768], ["Se", "2h", 0.5, 0.3404, 0.2706]], "relaxed_in": "r²SCAN", "starting_structure": "a calculated one, made by putting other elements into a structure from the Materials Project or the Crystallography Open Database and relaxing it with the learned potential PET-OMat"}, "ground_state": {"method": "r²SCAN", "program": "dft", "energy_above_hull_meV_per_atom": 6, "magnetic_order": "none"}, "notes_on_the_results": {"notes": ["Holes, whose edge lies at Γ: 0.41 mₑ along a, 4.82 along c and 200 along b, with a harmonic mean of 1.13. Their density-of-states mass, with all bands and valleys, is 2.59 mₑ. At the edge's own wavevector, the next band lies 0.54 eV lower. Among the states within 0.1 eV of the edge, that vertical distance falls to about 0.51 eV."]}, "run_times": {"this_property": ["r²SCAN single point with band energies (11 atoms, 32 k-points, bands at 50 k-points): 22 s on 4 vCPUs (AMD EPYC).", "r²SCAN single point with band energies, 5 runs (11 atoms, 32 k-points): from 21 s (bands at 320 k-points) to 25 s (bands at 250 k-points) on 16 vCPUs, summing to 1.9 min.", "BoltzTraP2, band interpolation and Boltzmann transport (11 atoms, 3 bands, 689 irreducible k-points): 16 s on 4 vCPUs (AMD EPYC).", "Together these used 32 vCPU-minutes."]}}